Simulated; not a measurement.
{"formula": "Li8Bi2PdO10", "space_group": "C2/m", "property": "band gap under pressure", "method": {"name": "r²SCAN, from cells of slightly less and more volume with the shape and atoms relaxed, at 0 K", "program": "dft", "known_error": "In our tests of r²SCAN on nine mostly stiff crystals without moments, the gap's dE/d ln V was on average 1.0 eV from the measured one and its dE/dP 7 meV per GPa, though a soft crystal's error per GPa can be many times that."}, "notes": ["The slopes leave out spin–orbit coupling, which can change them.", "The remaining notes are on the crystal's structure and ground state.", "In our tests on compounds of Rh, Ir, Pd, Pt or Au with oxygen or a halogen, the gap in r²SCAN was typically 30 to 50% narrower than HSE06's, which may itself be too wide."], "values": {"gap_slope_with_pressure_meV_per_GPa": 40.9, "gap_slope_with_log_volume_eV": -3.32, "least_direct_gap_slope_with_log_volume_eV": -3.76, "hydrostatic_bulk_modulus_GPa": 81.1}, "structure": {"cell": {"a": 9.665, "b": 4.212, "c": 11.031, "beta": 105.58}, "sites": [["Li", "4i", 0.0831, 0, 0.613], ["Li", "4i", 0.2484, 0, 0.907], ["Li", "4i", 0.3798, 0, 0.5391], ["Li", "4i", 0.4513, 0, 0.1972], ["Bi", "4i", 0.1834, 0, 0.2804], ["Pd", "2a", 0, 0, 0], ["O", "4i", 0.0362, 0, 0.8299], ["O", "4i", 0.1293, 0, 0.4463], ["O", "4i", 0.2121, 0, 0.0917], ["O", "4i", 0.326, 0, 0.7389], ["O", "4i", 0.4002, 0, 0.3592]], "relaxed_in": "r²SCAN", "starting_structure": "a measured one from the Crystallography Open Database"}, "ground_state": {"method": "r²SCAN", "program": "dft", "energy_above_hull_meV_per_atom": 0, "band_gap_eV": 1.5, "band_gap_with_spin_orbit_eV": 1.48, "magnetic_order": "none"}, "notes_on_the_results": {"notes": ["With 2% less and more volume (steps of 0.02 in ln V), and the shape and atoms relaxed, the pressure changes by +1.70 and −1.54 GPa, which is a bulk modulus of 81.1 GPa. Each 1% of volume changes a by 0.44%, b by 0.23% and c by 0.33%, and the angles too.", "The r²SCAN gap changes by +68 meV when squeezed and by −65 meV when stretched, so dE/d ln V is −3.32 eV and dE/dP is 40.9 meV per GPa.", "The least direct gap changes by +76 meV when squeezed and by −74 meV when stretched, so its dE/d ln V is −3.76 eV and its dE/dP is 46.3 meV per GPa."]}, "run_times": {"this_property": ["r²SCAN relaxation in a fixed cell, 7 runs (21 atoms, 200 k-points): from 18 s (2 steps) to 23 s (5 steps) on 16 vCPUs (AMD EPYC), summing to 2.4 min.", "r²SCAN single point with band energies, 3 runs (21 atoms, 48 k-points): from 7 s (bands at 54 k-points) to 11 s (bands at 62 k-points) on 16 vCPUs (AMD EPYC), summing to 25 s.", "Together these used 46 vCPU-minutes."]}}